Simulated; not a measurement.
{"series": "Core levels of the products of the adsorption of compounds of Zr on α-quartz SiO₂(0001) with 9.7 geminal silanols per nm²", "what_changes": "the ligands", "about": "These values are gathered from the members' own records, and the series may have further members that aren't given here. A pair of members is compared in the methods that have both. The methods disagree on it if two put it in opposite orders, each by more than any stated margin, and it's otherwise too close to tell if one is within that margin. Signs are counted likewise. A percentage is null where the mean size is within the margin. Agreement between methods doesn't show that they're right.", "quantities": [{"quantity": "Zr 3d5/2 binding energy from the clean face's vacuum level, in eV", "methods_and_checks": ["Plane-wave PAW DFT in VASP 6.6.1, as the difference of total energies with and without a core hole, corrected on a surface for the hole's periodic images. Each functional takes the same structure, which r²SCAN+rVV10 in our DFT code relaxed, mostly from a learned potential's proposal. Each element's binding energies are tied to one measured line, so the functionals' agreement on their size shows little, and it's their changes between members that test them. The runs have a frozen core, and on our test molecules r²SCAN's 2p shifts of Al, Si, P and S were on average 6 to 7% larger than all-electron PySCF's, by up to 0.6 eV, and some metals' were off by as large a share or more. A small shift whose initial- and final-state parts nearly cancel can be off by a larger one. A member with unlike atoms of an element gives the sort that its note names. Unless the quantity names an element, that atom can be of another element from one member to the next, as the one that binds comes first. Outside metals each face has its own zero, its vacuum level, so a change of binding energy between faces includes that of their potentials, and spectra wouldn't show it as it stands. Members can differ in their site and coverage, and their own records have the known errors."], "members": [{"member": "Zr(NMe2)4", "note": "3d5/2 of Zr in C8H25N4Zr, bonded to 4 N, and to O of the surface; its sort is unchecked against measurements", "r²SCAN": 185.6, "HSE06": 185.61, "PBEsol": 185.26}, {"member": "Zr(NEtMe)4", "note": "3d5/2 of Zr in C12H33N4Zr, bonded to 4 N, and to O of the surface; its sort is unchecked against measurements", "r²SCAN": 185.71, "HSE06": 185.71, "PBEsol": 185.36}], "agreement": {"margin": 0.1, "all methods": {"on_each_member's_sign": {"agree": 2, "disagree": 0}, "on_each_pair's_order": {"agree": 0, "disagree": 0, "too_close_to_tell": 1}}, "HSE06 against r²SCAN": {"on_each_member's_sign": {"agree": 2, "disagree": 0}, "on_each_pair's_order": {"agree": 0, "disagree": 0, "too_close_to_tell": 1}, "mean_difference": 0.005, "mean_absolute_difference_as_percent_of_the_mean_size": 0.0, "mean_absolute_difference_in_changes_between_members_as_percent_of_their_mean_size": 9.1}, "PBEsol against r²SCAN": {"on_each_member's_sign": {"agree": 2, "disagree": 0}, "on_each_pair's_order": {"agree": 0, "disagree": 0, "too_close_to_tell": 1}, "mean_difference": -0.345, "mean_absolute_difference_as_percent_of_the_mean_size": 0.2, "mean_absolute_difference_in_changes_between_members_as_percent_of_their_mean_size": 9.1}}}, {"quantity": "shift of the named atom's line from the free molecule's, in eV", "methods_and_checks": ["Plane-wave PAW DFT in VASP 6.6.1, as the difference of total energies with and without a core hole, corrected on a surface for the hole's periodic images. Each functional takes the same structure, which r²SCAN+rVV10 in our DFT code relaxed, mostly from a learned potential's proposal. Each element's binding energies are tied to one measured line, so the functionals' agreement on their size shows little, and it's their changes between members that test them. The runs have a frozen core, and on our test molecules r²SCAN's 2p shifts of Al, Si, P and S were on average 6 to 7% larger than all-electron PySCF's, by up to 0.6 eV, and some metals' were off by as large a share or more. A small shift whose initial- and final-state parts nearly cancel can be off by a larger one. A member with unlike atoms of an element gives the sort that its note names. Unless the quantity names an element, that atom can be of another element from one member to the next, as the one that binds comes first. Outside metals each face has its own zero, its vacuum level, so a change of binding energy between faces includes that of their potentials, and spectra wouldn't show it as it stands. Members can differ in their site and coverage, and their own records have the known errors."], "members": [{"member": "Zr(NMe2)4", "note": "3d5/2 of Zr in C8H25N4Zr, bonded to 4 N, and to O of the surface; counted from free Zr(NMe2)4's Zr bonded to 4 N; its sort is unchecked against measurements", "r²SCAN": 0.38, "HSE06": 0.39, "PBEsol": 0.33}, {"member": "Zr(NEtMe)4", "note": "3d5/2 of Zr in C12H33N4Zr, bonded to 4 N, and to O of the surface; counted from free Zr(NEtMe)4's Zr bonded to 4 N; its sort is unchecked against measurements", "r²SCAN": 0.56, "HSE06": 0.56, "PBEsol": 0.49}], "agreement": {"margin": 0.1, "all methods": {"on_each_member's_sign": {"agree": 2, "disagree": 0}, "on_each_pair's_order": {"agree": 1, "disagree": 0}}, "HSE06 against r²SCAN": {"on_each_member's_sign": {"agree": 2, "disagree": 0}, "on_each_pair's_order": {"agree": 1, "disagree": 0}, "mean_difference": 0.005, "mean_absolute_difference_as_percent_of_the_mean_size": 1.1, "mean_absolute_difference_in_changes_between_members_as_percent_of_their_mean_size": 5.6}, "PBEsol against r²SCAN": {"on_each_member's_sign": {"agree": 2, "disagree": 0}, "on_each_pair's_order": {"agree": 1, "disagree": 0}, "mean_difference": -0.06, "mean_absolute_difference_as_percent_of_the_mean_size": 12.8, "mean_absolute_difference_in_changes_between_members_as_percent_of_their_mean_size": 11.1}}}, {"quantity": "N 1s binding energy from the clean face's vacuum level, in eV", "methods_and_checks": ["Plane-wave PAW DFT in VASP 6.6.1, as the difference of total energies with and without a core hole, corrected on a surface for the hole's periodic images. Each functional takes the same structure, which r²SCAN+rVV10 in our DFT code relaxed, mostly from a learned potential's proposal. Each element's binding energies are tied to one measured line, so the functionals' agreement on their size shows little, and it's their changes between members that test them. The runs have a frozen core, and on our test molecules r²SCAN's 2p shifts of Al, Si, P and S were on average 6 to 7% larger than all-electron PySCF's, by up to 0.6 eV, and some metals' were off by as large a share or more. A small shift whose initial- and final-state parts nearly cancel can be off by a larger one. A member with unlike atoms of an element gives the sort that its note names. Unless the quantity names an element, that atom can be of another element from one member to the next, as the one that binds comes first. Outside metals each face has its own zero, its vacuum level, so a change of binding energy between faces includes that of their potentials, and spectra wouldn't show it as it stands. Members can differ in their site and coverage, and their own records have the known errors."], "members": [{"member": "Zr(NMe2)4", "note": "1s of N in C8H25N4Zr, bonded to H, 2 C and Zr; its sort is unchecked against measurements", "r²SCAN": 405.19, "HSE06": 405.29, "PBEsol": 405.21}, {"member": "Zr(NEtMe)4", "note": "1s of N in C12H33N4Zr, bonded to H, 2 C and Zr; its sort is unchecked against measurements", "r²SCAN": 405.3, "HSE06": 405.39, "PBEsol": 405.32}], "agreement": {"margin": 0.1, "all methods": {"on_each_member's_sign": {"agree": 2, "disagree": 0}, "on_each_pair's_order": {"agree": 0, "disagree": 0, "too_close_to_tell": 1}}, "HSE06 against r²SCAN": {"on_each_member's_sign": {"agree": 2, "disagree": 0}, "on_each_pair's_order": {"agree": 0, "disagree": 0, "too_close_to_tell": 1}, "mean_difference": 0.095, "mean_absolute_difference_as_percent_of_the_mean_size": 0.0, "mean_absolute_difference_in_changes_between_members_as_percent_of_their_mean_size": 9.1}, "PBEsol against r²SCAN": {"on_each_member's_sign": {"agree": 2, "disagree": 0}, "on_each_pair's_order": {"agree": 1, "disagree": 0}, "mean_difference": 0.02, "mean_absolute_difference_as_percent_of_the_mean_size": 0.0, "mean_absolute_difference_in_changes_between_members_as_percent_of_their_mean_size": 0.0}}}, {"quantity": "C 1s binding energy from the clean face's vacuum level, in eV", "methods_and_checks": ["Plane-wave PAW DFT in VASP 6.6.1, as the difference of total energies with and without a core hole, corrected on a surface for the hole's periodic images. Each functional takes the same structure, which r²SCAN+rVV10 in our DFT code relaxed, mostly from a learned potential's proposal. Each element's binding energies are tied to one measured line, so the functionals' agreement on their size shows little, and it's their changes between members that test them. The runs have a frozen core, and on our test molecules r²SCAN's 2p shifts of Al, Si, P and S were on average 6 to 7% larger than all-electron PySCF's, by up to 0.6 eV, and some metals' were off by as large a share or more. A small shift whose initial- and final-state parts nearly cancel can be off by a larger one. A member with unlike atoms of an element gives the sort that its note names. Unless the quantity names an element, that atom can be of another element from one member to the next, as the one that binds comes first. Outside metals each face has its own zero, its vacuum level, so a change of binding energy between faces includes that of their potentials, and spectra wouldn't show it as it stands. Members can differ in their site and coverage, and their own records have the known errors."], "members": [{"member": "Zr(NMe2)4", "note": "1s of C in C8H25N4Zr, bonded to 3 H and N; its sort is unchecked against measurements", "r²SCAN": 290.68, "HSE06": 290.7, "PBEsol": 290.63}, {"member": "Zr(NEtMe)4", "note": "1s of C in C12H33N4Zr, bonded to 3 H and N; its sort is unchecked against measurements", "r²SCAN": 290.68, "HSE06": 290.69, "PBEsol": 290.64}], "agreement": {"margin": 0.1, "all methods": {"on_each_member's_sign": {"agree": 2, "disagree": 0}, "on_each_pair's_order": {"agree": 0, "disagree": 0, "too_close_to_tell": 1}}, "HSE06 against r²SCAN": {"on_each_member's_sign": {"agree": 2, "disagree": 0}, "on_each_pair's_order": {"agree": 0, "disagree": 0, "too_close_to_tell": 1}, "mean_difference": 0.015, "mean_absolute_difference_as_percent_of_the_mean_size": 0.0, "mean_absolute_difference_in_changes_between_members_as_percent_of_their_mean_size": null}, "PBEsol against r²SCAN": {"on_each_member's_sign": {"agree": 2, "disagree": 0}, "on_each_pair's_order": {"agree": 0, "disagree": 0, "too_close_to_tell": 1}, "mean_difference": -0.045, "mean_absolute_difference_as_percent_of_the_mean_size": 0.0, "mean_absolute_difference_in_changes_between_members_as_percent_of_their_mean_size": null}}}, {"quantity": "shift from the substrate's own line, of a surface atom that the species has changed, in eV", "methods_and_checks": ["Plane-wave PAW DFT in VASP 6.6.1, as the difference of total energies with and without a core hole, corrected on a surface for the hole's periodic images. Each functional takes the same structure, which r²SCAN+rVV10 in our DFT code relaxed, mostly from a learned potential's proposal. Each element's binding energies are tied to one measured line, so the functionals' agreement on their size shows little, and it's their changes between members that test them. The runs have a frozen core, and on our test molecules r²SCAN's 2p shifts of Al, Si, P and S were on average 6 to 7% larger than all-electron PySCF's, by up to 0.6 eV, and some metals' were off by as large a share or more. A small shift whose initial- and final-state parts nearly cancel can be off by a larger one. A member with unlike atoms of an element gives the sort that its note names. Unless the quantity names an element, that atom can be of another element from one member to the next, as the one that binds comes first. Outside metals each face has its own zero, its vacuum level, so a change of binding energy between faces includes that of their potentials, and spectra wouldn't show it as it stands. Members can differ in their site and coverage, and their own records have the known errors."], "members": [{"member": "Zr(NMe2)4", "note": "1s of surface O bonded to Si, and to Zr of the species; its sort is unchecked against measurements", "r²SCAN": -2.0, "HSE06": -1.98, "PBEsol": -1.92}, {"member": "Zr(NEtMe)4", "note": "1s of surface O bonded to Si, and to Zr of the species; its sort is unchecked against measurements", "r²SCAN": -1.94, "HSE06": -1.92, "PBEsol": -1.85}], "agreement": {"margin": 0.1, "all methods": {"on_each_member's_sign": {"agree": 2, "disagree": 0}, "on_each_pair's_order": {"agree": 0, "disagree": 0, "too_close_to_tell": 1}}, "HSE06 against r²SCAN": {"on_each_member's_sign": {"agree": 2, "disagree": 0}, "on_each_pair's_order": {"agree": 0, "disagree": 0, "too_close_to_tell": 1}, "mean_difference": 0.02, "mean_absolute_difference_as_percent_of_the_mean_size": 1.0, "mean_absolute_difference_in_changes_between_members_as_percent_of_their_mean_size": null}, "PBEsol against r²SCAN": {"on_each_member's_sign": {"agree": 2, "disagree": 0}, "on_each_pair's_order": {"agree": 0, "disagree": 0, "too_close_to_tell": 1}, "mean_difference": 0.085, "mean_absolute_difference_as_percent_of_the_mean_size": 4.3, "mean_absolute_difference_in_changes_between_members_as_percent_of_their_mean_size": null}}}]}